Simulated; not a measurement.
{"formula": "Ga3O3N", "space_group": "Pm", "property": "effective masses", "method": {"name": "r²SCAN without spin–orbit coupling or phonons, as the bare bands' conductivity masses, averaged over each edge's carriers at 300 K", "program": "The DFT code and BoltzTraP2 26.3.1", "known_error": "We have no test on bands as narrow as its holes', whose masses depend strongly on the functional, and whose real carriers often hop as small polarons, while in our tests the electrons' masses of 12 semiconductors were 8% off HSE06's."}, "notes": ["A carrier's mass is the harmonic mean over directions.", "The distance to the next band is the least at one k-point, among the states within 0.1 eV of the edge.", "Values are capped at 50 mₑ. A heavier mass is only rough, and the interpolation's noise can make it far too light.", "Coordinates of k are in the reciprocal axes of the conventional cell.", "The remaining notes are on the crystal's structure and ground state.", "The gap in r²SCAN is typically 20 to 30% too narrow, by our tests."], "caution": "The crystal's structure or ground state is in some doubt; see the notes after the results.", "structure": {"cell": {"a": 7.997, "b": 6.341, "c": 8.132, "beta": 119.36}, "sites": [["Ga", "1a", 0, 0, 0], ["Ga", "1a", 0.0713, 0, 0.6312], ["Ga", "1a", 0.4236, 0, 0.0553], ["Ga", "1b", 0.0693, 0.5, 0.6363], ["Ga", "1b", 0.4314, 0.5, 0.0562], ["Ga", "1b", 0.9988, 0.5, 0.9994], ["Ga", "2c", 0.2279, 0.2494, 0.3845], ["Ga", "2c", 0.5892, 0.2565, 0.814], ["Ga", "2c", 0.6665, 0.2565, 0.4621], ["O", "1a", 0.1624, 0, 0.8898], ["O", "1a", 0.5358, 0, 0.899], ["O", "1a", 0.8032, 0, 0.5138], ["O", "1b", 0.1658, 0.5, 0.8978], ["O", "2c", 0.158, 0.2482, 0.5826], ["O", "2c", 0.4946, 0.2449, 0.1962], ["O", "2c", 0.4975, 0.236, 0.5561], ["O", "2c", 0.8562, 0.2468, 0.8989], ["N", "1a", 0.1446, 0, 0.2557], ["N", "1b", 0.1533, 0.5, 0.2566], ["N", "1b", 0.5368, 0.5, 0.9005], ["N", "1b", 0.8054, 0.5, 0.5147]], "relaxed_in": "r²SCAN", "starting_structure": "a calculated one from the Alexandria database"}, "values": {"electron_mass_mₑ": 0.27, "electron_masses_by_direction_mₑ": {"along b": 0.26, "across that direction": 0.27}, "electron_density_of_states_mass_mₑ": 0.26, "effective_density_of_conduction_states_at_300_K_per_cm3": 3.4e+18, "conduction_bottom_at": "Γ", "distance_to_the_next_conduction_band_eV": 2.54, "hole_mass_mₑ": 5.9, "hole_masses_by_direction_mₑ": {"along b": 2.2, "at 6° from c": 18, "at 6° from the normal to the bc plane": "over 50"}, "hole_density_of_states_mass_mₑ": 7.8, "effective_density_of_valence_states_at_300_K_per_cm3": 5.5e+20, "valence_top_at": "zone-boundary point k = (0, 0, 0.5)", "distance_to_the_next_valence_band_eV": 0.32}, "ground_state": {"method": "r²SCAN", "program": "dft", "energy_above_hull_meV_per_atom": 71, "magnetic_order": "none"}, "notes_on_the_results": {"notes": ["Holes, whose edge lies at the zone-boundary point k = (0, 0, 0.5): 2.25 mₑ along b, 17.5 at 6° from c and 110 at 6° from the normal to the bc plane, with a harmonic mean of 5.87. Their density-of-states mass, with all bands and valleys, is 7.80 mₑ. At the edge's own wavevector, the next band lies 0.43 eV lower. Among the states within 0.1 eV of the edge, that vertical distance falls to about 0.32 eV.", "The remaining notes are on the crystal's structure and ground state.", "Another structure of this formula, one from the Materials Project in space group R-3m, lies 22 meV per atom below the crystal."]}, "run_times": {"this_property": ["r²SCAN single point with band energies, 6 runs (28 atoms, 36 k-points): from 19 s (bands at 107 k-points) to 1.7 min (bands at 291 k-points) on 16 vCPUs, summing to 4.7 min.", "BoltzTraP2, band interpolation and Boltzmann transport (28 atoms, 5 bands, 527 irreducible k-points): 15 s on 4 vCPUs (AMD EPYC).", "Together these used 76 vCPU-minutes."]}}